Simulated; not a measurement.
{"formula": "YScPtGa", "space_group": "Amm2", "property": "plasma frequency and Fermi velocity", "method": {"name": "r²SCAN", "program": "The DFT code and BoltzTraP2 26.3.1", "known_error": "In our tests on 28 metals, its plasma frequencies missed the measured ones by 13% in the median and were mostly too high, most of all in the magnets Fe and FeSn, at 1.7 and 2.6 times the measured."}, "notes": ["BoltzTraP2 interpolated the bands from 968 irreducible k-points. The sums over the Fermi surface are at 300 K, without spin–orbit coupling. The plasma frequency is Drude's, unscreened. All electrons are taken to have one mean free path λ, which isn't calculated. Correlations that make electrons heavier are left out."], "values": {"plasma_frequency_eV": 3.22, "rms_fermi_velocity_1e5_m_per_s": 3.5, "resistivity_times_mean_free_path_1e-16_ohm_m2": 18.2, "lowest_plasma_frequency_eV": 2.11, "highest_plasma_frequency_eV": 4.33, "resistivity_times_mean_free_path_along_best_axis_1e-16_ohm_m2": 11.6, "resistivity_times_mean_free_path_along_worst_axis_1e-16_ohm_m2": 33.8}, "structure": {"cell": {"a": 4.337, "b": 3.616, "c": 10.671}, "sites": [["Y", "2a", 0, 0, 0], ["Sc", "2b", 0.5, 0, 0.2862], ["Pt", "2a", 0, 0, 0.7277], ["Ga", "2b", 0.5, 0, 0.5759]], "relaxed_in": "r²SCAN", "starting_structure": "a calculated one from the Alexandria database"}, "ground_state": {"method": "r²SCAN", "program": "dft", "energy_above_hull_meV_per_atom": 72, "magnetic_order": "none"}, "notes_on_the_results": {"notes": ["The plasma frequency is 4.33 eV along b, 2.82 along a and 2.11 along c, with a root mean square of 3.22. On their own k-mesh, these sums have 0.68 states per eV and atom at the Fermi level.", "The resistivity times λ is 11.6 × 10⁻¹⁶ Ω m² along b, 20.2 along a and 33.8 along c, with a harmonic mean of 18.2."]}, "run_times": {"this_property": ["r²SCAN single point with band energies, 4 runs (4 atoms, 540 k-points): from 18 s (bands at 156 k-points) to 30 s (bands at 320 k-points) on 4 vCPUs (AMD EPYC), summing to 99 s.", "r²SCAN single point with band energies (4 atoms, 540 k-points, bands at 968 k-points): 12 s on 16 vCPUs (AMD EPYC).", "BoltzTraP2, band interpolation and Boltzmann transport, 3 runs (4 atoms, 4 bands): from 4 s (156 irreducible k-points) to 6 s (968 irreducible k-points) on 4 vCPUs (Intel Xeon), summing to 14 s.", "Together these used 11 vCPU-minutes."]}}